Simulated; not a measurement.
{"formula": "Mg4In3", "space_group": "Immm", "property": "electric field gradients and quadrupole couplings", "method": {"name": "r²SCAN", "program": "dft", "known_error": "In our tests on 74 crystals, 83 quadrupole couplings of various elements lay typically 10% from the measured ones, and within 25% four times in five, though small ones can be far off."}, "notes": ["The gradients are for atoms at rest. Vzz is the tensor's principal value of largest size. A coupling is the size of eQVzz/h, for the isotope's tabulated quadrupole moment Q (Stone, IAEA, INDC(NDS)-0833, 2021). A site's number counts its element's sites in the structure's order.", "Spin–orbit coupling is left out, which can move the gradients at and beside In. In our tests it moved some heavy elements' by next to nothing, and Bi's in Bi₂Se₃ by over half."], "caution": "Some of these results are doubtful; see the notes after them.", "values": {"sites": {"Mg1": {"Vzz_1e21_V_per_m2": 0.06, "asymmetry": 0.73, "isotope": "25Mg", "quadrupole_coupling_size_MHz": 0.31, "highest_NQR_line_MHz": 0.086}, "Mg2": {"Vzz_1e21_V_per_m2": -0.15, "asymmetry": 0.4, "isotope": "25Mg", "quadrupole_coupling_size_MHz": 0.739, "highest_NQR_line_MHz": 0.215}, "In1": {"Vzz_1e21_V_per_m2": -5.22, "asymmetry": 0.38, "Vzz_axis": "along b", "isotope": "115In", "quadrupole_coupling_size_MHz": 97.5, "highest_NQR_line_MHz": 16.1}, "In2": {"Vzz_1e21_V_per_m2": 4.66, "asymmetry": 0.86, "Vzz_axis": "along a (towards a neighbouring In)", "isotope": "115In", "quadrupole_coupling_size_MHz": 86.9, "highest_NQR_line_MHz": 13.6}}}, "structure": {"cell": {"a": 3.234, "b": 4.399, "c": 22.286}, "sites": [["Mg", "4i", 0, 0, 0.2873], ["Mg", "4i", 0, 0, 0.4288], ["In", "2a", 0, 0, 0], ["In", "4i", 0, 0, 0.1464]], "relaxed_in": "r²SCAN", "starting_structure": "a calculated one from the Alexandria database"}, "ground_state": {"method": "r²SCAN", "program": "dft", "energy_above_hull_meV_per_atom": 9, "magnetic_order": "none"}, "notes_on_the_results": {"notes": ["By Löwdin's projections, In1's p orbital along the axis of Vzz holds 1.13 electrons, and the two across it 0.82 each on average; In2's p orbital along the axis of Vzz holds 0.84 electrons, and the two across it 1.10 each on average. These counts move charge from anions to cations, so they compare only between sites with like neighbours, and to about 0.03 electron. In our tests such counts followed large changes of a gradient, but not always those of about 10%.", "At Mg1 and Mg2, a coarser mesh of k-points may change the gradient by up to a quarter, or by 0.04 × 10²¹ V/m² where it is small.", "Where the asymmetry is near 1, Vzz's sign and axis say little."]}, "run_times": {"this_property": ["r²SCAN single point with electric field gradients, 2 runs (7 atoms): 11 s (1,280 k-points) and 14 s (2,700 k-points) on 16 vCPUs (AMD EPYC).", "r²SCAN single point (7 atoms, 720 k-points): 23 s on 4 vCPUs (AMD EPYC).", "Together these used 8.2 vCPU-minutes."]}}